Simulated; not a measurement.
{"formula": "Tb3ONSe2", "space_group": "C2/m", "property": "point defect", "of": {"defect": "As on Se's site", "site": ["Se", "4i", 0.3702, 0, 0.5289]}, "method": {"name": "DD-RSH-CAM supercell at one k-point, with the atoms held where r²SCAN left them after a search in PBEsol, and corrected for its size", "program": "VASP 6.6.1, with our DFT code for the band gap and the permittivities, and pydefect 0.10.1 for the correction", "known_error": "Four deep acceptors' levels were 0.4 to 1.2 eV deeper than measured."}, "notes": ["A real Tb ion may take a hole itself, and turn tetravalent, so a state or level that has holes on other atoms may not be real.", "Only the nearest neighbours are listed, so longer bonds may be left out.", "The remaining notes are on the crystal's structure and ground state.", "Tb is calculated as trivalent, with its 4f electrons held in the core, so their moment and levels are left out. Its PAW file is pslibrary's, regenerated with an added f projector that was set by agreement with VASP.", "Tb's filled 4f level can really lie above the anions' bands, and narrow the gap greatly.", "The gap in r²SCAN is usually too narrow, unless a real 4f level lies inside it."], "caution": "Some of these results are doubtful; see the notes after them.", "values": {"host_band_gap_eV": 3.29, "stable_charges": [2, 1, 0, -1], "transition_levels": [{"charges": "+2/+1", "above_valence_band_eV": 0.31, "below_conduction_band_eV": 2.98}, {"charges": "+1/0", "above_valence_band_eV": 1.46, "below_conduction_band_eV": 1.82}, {"charges": "0/-1", "above_valence_band_eV": 1.51, "below_conduction_band_eV": 1.78}]}, "structure": {"cell": {"a": 15.548, "b": 3.914, "c": 9.753, "beta": 98.17}, "sites": [["Tb", "4i", 0.0476, 0, 0.2586], ["Tb", "4i", 0.1943, 0, 0.675], ["Tb", "4i", 0.3926, 0, 0.0555], ["O", "4i", 0.4627, 0, 0.8623], ["N", "4i", 0.0952, 0, 0.811], ["Se", "4i", 0.2141, 0, 0.1497], ["Se", "4i", 0.3702, 0, 0.5289]], "relaxed_in": "r²SCAN", "starting_structure": "a calculated one from the Materials Project"}, "ground_state": {"method": "r²SCAN", "program": "our DFT code", "energy_above_hull_meV_per_atom": 2, "magnetic_order_without_4f_moments": "none"}, "notes_on_the_results": {"notes": ["Charges from +3 to −1 were calculated, in a supercell of 56 atoms whose images lie 9.7 Å apart. There, at one mean-value k-point, away from Γ, VASP relaxed 17 defect structures with PBEsol, and then, with r²SCAN, the best at each charge that the defect held. A relaxation stops, often at its first step in the second functional, once it is predicted to gain under 4 meV more in the first or 8 meV in the second, and that gain is counted. One that runs out of steps may have up to 50 meV left. The size correction (after Kumagai and Oba) uses a static permittivity of 13.0 to 16.6 by axis. Of two sites it is on the one that is lowest at a charge of −1, by 0.05 eV in PBEsol. Its other charges were started only there, and on another site its levels may differ.", "VASP then ran DD-RSH-CAM on six of the defect's structures and on the perfect cell, with the atoms held. Those are the states that were stable in r²SCAN or might become so, and the hybrid hasn't tested any other charge. The valence-band top is the perfect cell's highest level, moved by r²SCAN's step from its k-point to the true top, and the gap of 3.3 eV is DD-RSH-CAM's by our DFT code. The 4f electrons of Tb are held in the core, so any band edge, level or trapping that they would bring is left out. DD-RSH-CAM's share of exact exchange falls from 100% at short range to 16% at long range, which is the inverse of the crystal's electronic permittivity, and is half way between at 0.4 Å.", "As the Fermi level rises through the gap, the defect's charge goes from +2 to +1, then 0, then −1. (+2/+1) lies 0.31 eV above the valence-band top and 2.98 eV below the conduction-band bottom. (+1/0) lies 1.46 eV above the valence-band top and 1.82 eV below the conduction-band bottom. (0/−1) lies 1.51 eV above the valence-band top and 1.78 eV below the conduction-band bottom.", "Counting from the valence-band top, the study from r²SCAN's energies, in HSE06's gap of 2.9 eV, has (+2/+1) at 0.07 eV; (+1/0) unsettled at 0.88 eV; (0/−1) at 1.16 eV. That puts (+2/+1) 2.86 eV and (0/−1) 1.77 eV below HSE06's conduction-band bottom. That study's energy at a charge of 0 isn't plain r²SCAN's, whose self-interaction tends to spread a carrier. The trapped hole's energy is taken from its orbital, as calculated in the same structure without that carrier. Not all of that study's levels are settled.", "At a charge of −1, it has 5 Tb at 2.81 to 3.32 Å and 1 O at 3.40 Å, where Se had 5 Tb at 2.87 to 3.26 Å and 1 O at 3.36 Å. At a charge of 0, with one unpaired electron and 58% of the atoms' spin on one As, it has 4 Tb at 2.92 to 3.01 Å and 1 O at 3.42 Å, where Se had 5 Tb at 2.87 to 3.26 Å and 1 O at 3.36 Å (of which 1 Tb is now 3.76 Å away), and lies 0.4 Å off the site. At a charge of +1, it has 1 Se at 2.55 Å, 4 Tb at 3.02 to 3.06 Å and 1 O at 3.46 Å, where Se had 5 Tb at 2.87 to 3.26 Å and 1 O at 3.36 Å (of which 1 Tb is now 4.29 Å away), and lies 0.9 Å off the site. At a charge of +2, with one unpaired electron and 42% of the atoms' spin on one As, it has 1 Se at 2.45 Å, 2 Tb at 3.09 Å and 1 O at 3.47 Å, where Se had 5 Tb at 2.87 to 3.26 Å and 1 O at 3.36 Å (of which 3 Tb are now 3.13 to 4.27 Å away), and lies 0.9 Å off the site, and one Se atom has moved 0.8 Å towards the defect's site.", "With self-interaction taken out, the study in r²SCAN traps a hole 1.16 eV from the valence-band top, at a charge of 0. Methods can differ by half an eV or more on such a carrier, even on one structure.", "The charge 0 is stable by only 0.03 eV, which is within this method's error, so it may not be stable at all. In our tests on nine oxides of Zn, Cd or main-group metals, DD-RSH-CAM's gap was always wider than the measured one, by 0.7 eV on average. So this gap may be too wide, and levels may lie nearer one edge or both than is given."]}, "run_times": {"this_property": ["Our DFT code, r²SCAN DFPT permittivity and Born charges with their ground state (14 atoms, 60 k-points, 768-point k-mesh for the field's response in a reduced basis): 12 min on 16 vCPUs (AMD EPYC).", "Our DFT code, RPA@r²SCAN dielectric matrix at one q-point with its ground state (14 atoms, 3 k-points, 1,225 empty bands, 150 eV screening cutoff): 38 s on 16 vCPUs (Intel Xeon).", "Our DFT code, DD-RSH-CAM single point (14 atoms, 36 k-points): 2.4 min on 16 vCPUs (Intel Xeon).", "Our DFT code, DD-RSH-CAM's screened stand-in single point with band energies (14 atoms, 36 k-points, bands at 2 k-points): 3.1 min on 16 vCPUs (Intel Xeon).", "Our DFT code, r²SCAN single point (14 atoms, 36 k-points): 11 s on 4 vCPUs (AMD EPYC).", "Our DFT code, HSE06 single point with band energies (14 atoms, 36 k-points, bands at 2 k-points): 2.6 min on 16 vCPUs (AMD EPYC).", "Our DFT code, r²SCAN single point with band energies (14 atoms, 81 k-points, bands at 4 k-points): 24 s on 4 vCPUs (AMD EPYC).", "Our DFT code, r²SCAN DFPT Γ-point phonons, permittivity and Born charges with their ground state (14 atoms, 60 k-points, 768-point k-mesh for the field's response in a reduced basis): 24 min on 16 vCPUs (AMD EPYC).", "pydefect, finite-size charge corrections, 28 runs: 2 to 4 s each on 4 vCPUs, summing to 69 s.", "Its runs, timed or not, include those on the perfect crystal, and the semilocal search for the defect's structures."]}}